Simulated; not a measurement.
{"formula": "HfO2", "space_group": "I4_1/amd", "property": "Seebeck coefficient against doping and temperature", "of": {"carriers": "electrons"}, "method": {"name": "Boltzmann equation at a constant relaxation time, on HSE06's bands with spin–orbit coupling, as our own script fitted them to its levels and r²SCAN's", "program": "The DFT code and BoltzTraP2 26.3.1", "known_error": "In our only tests with gaps over 1 eV in r²SCAN, on three oxides and TiCoSb, whose gaps reach 2.2 eV, it fell short of all 14 measured coefficients, typically by a third."}, "notes": ["BoltzTraP2 interpolated the bands from 215 k-points that symmetry leaves distinct, and misses further points near the edges by about 1 meV.", "Each mass is that of one parabolic band with as many electrons and the same conductivity or Seebeck coefficient.", "The values without an axis are for grains of all orientations side by side.", "While one sign of carrier conducts, the coefficient depends on how the relaxation time changes with energy, and not on its length. The second set of values has scattering in proportion to the density of states, which in doped crystals missed measurements by more, nearly always falling short, and sometimes had the wrong sign.", "The highest power factor is sought among the dopings of 10¹⁷ to 10²¹ per cm³ that give the coefficient the carriers' own sign, and leave the Fermi level within 0.5 eV of the gap.", "Doping only moves the Fermi level in the static crystal's bands, which is crude at 10²¹ per cm³. Phonon drag and polarons are left out, and whether the crystal can be so doped or so heated isn't calculated.", "The remaining notes are on the crystal's structure and ground state.", "The gap in r²SCAN is typically 20 to 30% too narrow, by our tests."], "values": {"net_doping_per_cm3": [1e+18, 1e+19, 1e+20, 1e+21], "seebeck_coefficient_microvolt_per_K": {"300 K": [-453, -259, -96, -23], "600 K": [-543, -347, -163, -45], "900 K": [-597, -399, -209, -66]}, "seebeck_coefficient_with_scattering_by_density_of_states_microvolt_per_K": {"300 K": [-403, -213, -66, -9], "600 K": [-494, -298, -121, -17], "900 K": [-545, -348, -162, -27]}, "seebeck_coefficient_by_axis_microvolt_per_K": {"a": {"300 K": [-453, -259, -96, -23], "600 K": [-543, -347, -163, -46], "900 K": [-597, -399, -209, -67]}, "c": {"300 K": [-453, -259, -96, -22], "600 K": [-544, -347, -163, -41], "900 K": [-596, -398, -208, -54]}}, "conductivity_over_relaxation_time_1e18_per_ohm_m_s": {"300 K": [0.045, 0.45, 4.4, 36], "600 K": [0.044, 0.44, 4.3, 36], "900 K": [0.042, 0.42, 4.1, 35]}, "conductivity_over_relaxation_time_by_axis_1e18_per_ohm_m_s": {"a": {"300 K": [0.06, 0.6, 5.8, 49], "600 K": [0.058, 0.58, 5.7, 48], "900 K": [0.056, 0.56, 5.5, 47]}, "c": {"300 K": [0.015, 0.15, 1.4, 12], "600 K": [0.014, 0.14, 1.4, 12], "900 K": [0.014, 0.14, 1.4, 11]}}, "fermi_level_above_the_conduction_band_bottom_eV": {"300 K": [-0.07, -0.01, 0.1, 0.45], "600 K": [-0.2, -0.08, 0.08, 0.44], "900 K": [-0.35, -0.16, 0.04, 0.43]}, "conductivity_mass_in_electron_masses": {"300 K": [0.62, 0.63, 0.64, 0.77], "600 K": [0.64, 0.65, 0.66, 0.79], "900 K": [0.67, 0.67, 0.68, 0.81]}, "seebeck_mass_in_electron_masses": {"300 K": [0.73, 0.73, 0.74, 0.77], "600 K": [0.74, 0.74, 0.74, 0.76], "900 K": [0.74, 0.74, 0.75, 0.75]}, "highest_power_factor_over_relaxation_time_1e10_W_per_m_K2_s": {"300 K": 4.2, "600 K": 12, "900 K": 20}, "doping_at_that_power_factor_per_cm3": {"300 K": 6e+19, "600 K": 1e+20, "900 K": 3e+20}, "seebeck_coefficient_at_that_power_factor_microvolt_per_K": {"300 K": -130, "600 K": -137, "900 K": -140}, "gap_of_these_bands_eV": 6.12}, "structure": {"origin_choice": 2, "cell": {"a": 3.993, "c": 10.546}, "sites": [["Hf", "4a", 0, 0.75, 0.125], ["O", "8e", 0, 0.25, 0.0771]], "relaxed_in": "r²SCAN", "starting_structure": "a calculated one from the Open Quantum Materials Database"}, "ground_state": {"method": "r²SCAN", "program": "dft", "energy_above_hull_meV_per_atom": 33, "magnetic_order": "none"}, "notes_on_the_results": {"notes": ["The bands are r²SCAN's, corrected by a fit to HSE06's own levels at 46 k-points. Near the edges the fit misses a point that is left out of it by about 2 meV, on average.", "The bands have a gap of 6.12 eV, against a gap of 5.02 eV in r²SCAN with spin–orbit coupling.", "Within 0.3 eV of their bottom, the conduction bands have minima at Γ (one valley).", "The remaining notes are on the crystal's structure and ground state.", "The crystal lies 33 meV per atom above another structure of this formula, a measured one (COD 1528988) in space group P2_1/c."]}, "run_times": {"this_property": ["r²SCAN+SOC single point with band energies, 4 runs (6 atoms, 128 k-points): from 13 s (bands at 12 k-points) to 31 s (bands at 60 k-points) on 4 vCPUs (Intel Xeon), summing to 79 s.", "r²SCAN+SOC single point with band energies (6 atoms, 128 k-points, bands at 163 k-points): 15 s on 16 vCPUs (Intel Xeon).", "Gaussian-process model of a hybrid's correction to the bands, 3 runs: 3 s each on 4 vCPUs (Intel Xeon), summing to 9 s.", "HSE06+SOC single point with band energies, 2 runs (6 atoms, 75 k-points, light settings): 55 s (bands at 19 k-points) and 69 s (bands at 15 k-points) on 16 vCPUs (Intel Xeon).", "BoltzTraP2, band interpolation and Boltzmann transport (6 atoms, 8 bands, 215 irreducible k-points): 11 s on 4 vCPUs (Intel Xeon).", "BoltzTraP2, band interpolation and search for valleys (6 atoms, 8 bands, 215 irreducible k-points): 5 s on 4 vCPUs (Intel Xeon).", "Together these used 44 vCPU-minutes."]}}